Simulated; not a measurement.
{"formula": "Na3P4", "space_group": "R-3c", "property": "Bader charges", "method": {"name": "r²SCAN, with Bader's analysis of the density", "program": "our DFT code", "known_error": "In our tests on over 100 crystals, our DFT code's and VASP's mean charges of an element differed by 0.01 e in the median, and by about 0.3 e at most, in perchlorates, where our DFT code's match a calculation with all the electrons."}, "notes": ["Sites are numbered by element in the order of the structure's list, and are given only where an element's atoms differ by 0.05 e or more.", "A Bader charge is not an oxidation state: in a salt it's usually smaller, and in an alloy it also counts how the atoms share the space.", "Our own script averages the atoms' charges, and gives any maximum of the density on a bond between two like atoms of a non-metal or metalloid to those atoms.", "The remaining notes are on the crystal's structure and ground state.", "The gap in r²SCAN is typically 20 to 30% too narrow, by our tests."], "values": {"mean_charges_e": {"Na": 0.83, "P": -0.63}, "charges_of_unlike_sites_e": {"P1": -0.31, "P2": -0.73}, "mean_basin_volumes_Å3": {"Na": 10.8, "P": 32.1}}, "structure": {"cell": {"a": 8.431, "c": 31.936}, "sites": [["Na", "36f", -0.0003, 0.3973, 0.3677], ["P", "12c", 0, 0, 0.0863], ["P", "36f", 0.0195, 0.2574, 0.8902]], "relaxed_in": "r²SCAN", "starting_structure": "a calculated one from the Open Quantum Materials Database"}, "ground_state": {"method": "r²SCAN", "program": "our DFT code", "energy_above_hull_meV_per_atom": 44, "magnetic_order": "none"}, "run_times": {"this_property": ["Our DFT code, r²SCAN single point with Bader charges (28 atoms, 108 k-points): 15 s on 16 vCPUs (Intel Xeon)."]}}